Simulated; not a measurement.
{"formula": "Pr3TiSb5", "space_group": "P6_3/mcm", "property": "surface energy and work function", "of": {"face": "(0 0 0 1)", "termination": "half a plane of TiSb2, with Pr3Sb3 at 1.56 Å beneath it as cut"}, "method": {"name": "r²SCAN+rVV10 on a slab", "program": "our DFT code", "known_error": "In our r²SCAN tests, work functions were 0.2 eV too low on average and up to 0.7 (37 faces of 16 crystals), and five elements' mean surface energies within 21% of measurement; compounds' are untested."}, "notes": ["The surface stress is rough: in our test on one face of a metal, it went from 0.8 to 1.9 N/m with the mesh and the thickness.", "The cut leaves half of one plane on each side, and a face that ends in a whole plane can have very different values.", "The slab is bare and stoichiometric. A learned potential (PET-OMat) chose its cut and starting positions, from which r²SCAN+rVV10 relaxed it. A reconstruction may have been missed, and no other thickness was tried.", "The values leave out spin–orbit coupling.", "The remaining notes are on the crystal's structure and ground state.", "Pr is calculated as trivalent, with its 4f electrons held in the core, so their moment and levels are left out. Its PAW file is pslibrary's, regenerated with an added f projector that was set by agreement with VASP.", "The ground state's values with spin–orbit coupling are our DFT code's without it, plus the changes that VASP finds in r²SCAN, since our DFT code can't add it with our PAW files that hold 4f electrons in the core."], "structure": {"cell": {"a": 9.49, "c": 6.231}, "sites": [["Pr", "6g", 0.3817, 0, 0.25], ["Ti", "2b", 0, 0, 0], ["Sb", "4d", "1/3", "2/3", 0], ["Sb", "6g", 0.7488, 0, 0.25]], "relaxed_in": "r²SCAN+rVV10", "starting_structure": "a measured one from the Crystallography Open Database", "slab": {"atoms": 72, "thickness_A": 12.5, "surface_cell": {"a": 9.49, "b": 16.44, "gamma": 90.0}}}, "values": {"surface_energy_J_per_m2": 1.04, "work_function_eV": 3.86, "tensile_surface_stress_averaged_over_directions_N_per_m": 0.2, "outer_atoms_move_out_from_slab_middle_A": {"Ti": -0.45, "Sb": -0.19}}, "ground_state": {"method": "r²SCAN+rVV10", "program": "our DFT code", "energy_above_hull_meV_per_atom": 25, "magnetic_order_without_4f_moments": "none"}, "notes_on_the_results": {"notes": ["The cut breaks 15.4 Pr–Sb (3.35 Å), 3.8 Pr–Pr (3.84 Å), 3.8 Ti–Sb (2.85 Å), 2.6 Sb–Sb (3.12 Å) and 1.3 Ti–Ti (3.12 Å) bonds per nm², for the two new faces together.", "Another cut of this face gives 1.06 J/m², as the mean of its two sides."]}, "run_times": {"this_property": ["The learned potential PET-OMat, first guess at the structure, which DFT may not use (18 atoms): 10 s on 4 vCPUs (AMD EPYC).", "The learned potential PET-OMat, screening and relaxations of candidate slabs, 4 runs: from 73 s (at most 112 atoms, 1 face) to 3.9 min (at most 112 atoms, 11 faces) on 16 vCPUs, summing to 8.7 min.", "Our DFT code, r²SCAN+rVV10 relaxation in a fixed cell, 6 runs (cell with vacuum): from 76 s (36 atoms, 24 k-points, 4 steps) to 17 min (108 atoms, 12 k-points, 7 steps) on 16 vCPUs, summing to 39 min.", "Our DFT code, r²SCAN+rVV10 single point, 12 runs: from 23 s (18 atoms, 396 k-points) to 7.0 min (108 atoms, 18 k-points, cell with vacuum) on 16 vCPUs, summing to 34 min.", "Together these used 22 vCPU-hours.", "These runs were for 6 cuts of its faces together."]}}